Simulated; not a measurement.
{"property": "adsorption energy beyond DFT", "adsorbate": "Hf(NMe2)4", "adsorbate_name": "tetrakis(dimethylamido)hafnium", "adsorbate_formula": "C8H24HfN4", "surface": "bare W(110)", "series": ["Adsorption of compounds of Hf on bare W(110), changing the ligands", "Adsorption of the compounds M(NMe2)4 on bare W(110), changing the central atom M", "Adsorption of Hf(NMe2)4 on the close-packed faces of bare metals, changing the metal", "Adsorption of Hf(NMe2)4 on the metals, nitrides and oxides that meet in selective deposition, changing the surface"], "definition": "The energy of the slab with one adsorbate, less those of the relaxed clean slab and the free adsorbate, so that a negative one means binding. It has no zero-point, thermal or spin–orbit term.", "slab": "The slab was cut from the bulk crystal, with 4 atomic layers. The lowest 2 are held at the bulk's places. Its cell has 64 W, and one adsorbate on one side, which is 0.88 per nm².", "structures": "A value beyond DFT is from single points on r²SCAN+rVV10's lattice and structures, and not at its own minimum. The structure with the adsorbate is the lowest found in which it stays whole, from poses that learned potentials proposed. 3 of its N are each bonded to 1 W of the surface.", "methods": {"RPA": "Exact exchange and the RPA's correlation on PBEsol's orbitals, with PAW, cutoffs of 570 eV for the orbitals and 200 eV for the response, and the DFT code's own corrections for that cutoff and for the mesh. It takes the whole slab, without spin, in a cell 26 Å high, with a shifted 2×2 mesh, and the free adsorbate in a box. The slab has Fermi–Dirac smearing of 0.1 eV.", "the functionals": "Plane-wave PAW DFT, with a dipole correction and Gaussian smearing of 0.2 eV, extrapolated to none. r²SCAN+rVV10 relaxed the slabs at a cutoff of 570 eV with a Γ-centred 3×3 mesh. rev-vdW-DF2 and vdW-DF2 each relaxed the lowest structure and its references again, with no search of its own (so a looser form may be lower in it) and with the slab scaled to its own lattice, at 510 eV (570 for vdW-DF2). The free adsorbate is in a box, at Γ with 0.01 eV of smearing, relaxed from a conformer that the learned potential OrbMol chose. The DFT code's cutoffs are the middle of a smooth edge, and its single points have its search for lower electronic states. The slab's runs have no spin."}, "known_errors": {"beyond DFT": "This sort of face and adsorbate is unchecked against measurements. Against 16 measured energies of NH₃ and small organic molecules on Cu, Ag, Au and Pt, RPA erred by 0.12 eV (18%) on average, and missed our marks for changes between like cases; r²SCAN+rVV10 erred by 0.22 eV (31%) in the same cases. In tests of convergence alone, a finer mesh or a higher response cutoff moved the RPA by 0.01 eV (1%) on average.", "the functionals": "Against 16 measured energies of NH₃ and small organic molecules on Cu, Ag, Au and Pt, r²SCAN+rVV10 failed our check. It missed them by 0.22 eV on average (31% of their mean), always binding too strongly, and changes between like cases by 0.22 eV (42%). The other methods' errors in the energies were 11% in rev-vdW-DF2, 34% in vdW-DF2 and 55% in RPBE (4 cases). None of those adsorbates had Hf. Against the RPA on its own structures, on Cu, Ru, Mo and TiN, r²SCAN+rVV10 bound molecules more strongly by 0.42 eV on average (44%, in 38 cases), and atoms and radicals by 0.45 eV (12%, in 17). rev-vdW-DF2 did so by 21% and 13%. In 70 random cases, two searches that were at least as thorough as this one differed by over 0.05 eV in five (by up to 1.2 eV, or about 50%), and in a sixth only one of them found a minimum with the molecule whole. So a lower structure is missed in a few per cent or more. In 25 cases, 1.3 to 2 times the area moved the energy by 0.02 eV on average (1%), and 0.19 at most. On ten metallic faces two more held layers moved CO's and O's energies by 0.06 eV on average (2%), and by 0.13 at most."}, "notes": ["In r²SCAN+rVV10 the search also met a lower product of a reaction, so the whole adsorbate is at best metastable."], "doubts": ["Some of these results are doubtful; see the notes after them."], "adsorption_energy_eV": {"RPA": -3.39, "r²SCAN+rVV10": -4.01, "rev-vdW-DF2": -3.47, "vdW-DF2": -1.83}, "agreement": "All the methods agree on the sign.", "structure": {"about": "In Å, from the slab's nearest atom, with z along the outward normal.", "cell_ang": [[10.951, 0.0, 0.0], [-3.65, 10.325, 0.0], [0.0, 0.0, 31.0]], "adsorbate": ["Hf 2.16 -3.49 2.68", "C 4.12 -1.18 3.06", "N 4.07 -2.53 2.46", "C 5.26 -3.23 2.94", "H 4.08 -1.25 4.15", "H 5.06 -0.68 2.77", "H 3.31 -0.55 2.70", "H 6.18 -2.79 2.50", "H 5.25 -4.29 2.68", "H 5.37 -3.11 4.03", "C 1.07 -2.71 5.74", "N 1.92 -3.31 4.74", "C 2.99 -4.05 5.38", "H 1.64 -2.02 6.38", "H 0.26 -2.15 5.28", "H 0.62 -3.47 6.40", "H 3.66 -4.52 4.65", "H 2.60 -4.86 6.02", "H 3.62 -3.41 6.02", "C -0.90 -2.76 2.75", "N 0.41 -2.25 2.35", "C 0.45 -0.85 2.75", "H -1.11 -2.55 3.81", "H -1.00 -3.82 2.57", "H -1.72 -2.21 2.21", "H 1.42 -0.39 2.57", "H -0.34 -0.25 2.21", "H 0.19 -0.71 3.81", "C 2.95 -6.49 2.95", "N 1.89 -5.61 2.46", "C 0.64 -6.11 3.06", "H 3.94 -6.13 2.69", "H 2.88 -6.62 4.04", "H 2.86 -7.51 2.51", "H -0.23 -5.56 2.70", "H 0.49 -7.16 2.78", "H 0.69 -6.04 4.15"], "nearest_atoms_of_the_slab": ["W 0.00 0.00 0.00", "W -1.85 -2.62 0.00", "W 0.92 -2.61 0.14", "W 1.80 -5.23 0.18", "W 3.68 -2.58 0.18", "W 6.41 -2.61 -0.01", "W 2.75 -7.79 -0.01", "W -0.93 -5.22 -0.03", "W 2.76 0.00 -0.03", "W 5.50 -0.02 -0.01", "W 0.00 -7.79 -0.01", "W 4.56 -5.19 -0.02", "W -2.73 -0.03 0.01", "W 7.29 -5.21 0.00", "W 5.49 -7.76 0.00"]}, "notes_on_the_results": {"doubts": ["The RPA's value includes a correction of +0.29 eV for its mesh, which may be too coarse."]}, "run_times": ["the RPA on PBEsol's orbitals, in the DFT code (101 atoms): 306 s on one H200.", "the RPA on PBEsol's orbitals, in the DFT code (64 atoms): 336 s on one H100.", "the RPA on PBEsol's orbitals, for the free adsorbate, in the DFT code (37 atoms): 140 s on one H200."]}